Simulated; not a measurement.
{"formula": "Zn4SeS3", "space_group": "P-43m", "property": "a dopant's or impurity's charge states, levels and formation energy", "of": {"defect": "Mg on Zn's site"}, "series": ["Guests on Zn's site in Zn4SeS3 (P-43m)", "Mg on Zn's site in different crystals"], "results": {"r²SCAN": {"method": {"name": "r²SCAN supercell at one k-point, searched from several starting structures in PBEsol, corrected for its size, and set against HSE06's band edges, with the energies of the states that are stable or nearly so from a larger supercell of 96 atoms", "program": "VASP 6.6.1 for the supercells and the alignment of the band edges, and our DFT code for the host's permittivities, gap in HSE06 and competing phases, with our own scripts for the search, the relaxations and the size correction", "known_error": "As it's run here, against 16 measured levels of s and p elements on a site (12 in Si or Ge), this method was 0.09 eV off on average, or 7% of the gap (34% at worst), where guessing mid-gap is 31% off. That passed our mark. It gave no value for 2 more. The tests of the method as it's run here weren't blind: the calculation, and our rules for which values count, were refined after results on those cases had been seen, though nothing was fitted to them. Formation energies were checked only for 8 interstitial 3d metals in Si, and were 0.43 eV (16%) from measured ones on average, and mostly too low.", "formation_energies": "They are VASP's, all raised by 0.03 eV, which is our DFT code's difference from it on single points at a charge of 0, each with its own elements. That is because VASP's PAW files here are lighter."}, "values": {"host_band_gap_in_HSE06_eV": 3.03, "stable_charges": [0], "transition_levels": [], "formation_energy_with_fermi_level_at_valence_band_top_eV": {"0": 0.19}, "formation_energy_with_fermi_level_in_mid_gap_eV": 0.19, "growth_for_these_energies": {"favours_the_defect": "most", "chemical_potentials_from_elements_at_0_K_eV": {"Mg": -1.39, "Zn": 0.0}, "in_equilibrium_with": ["the phases into which the crystal would decompose, in its place", "solid ZnS from the Materials Project", "solid MgS from the Materials Project"]}}, "bader_charges": {"method": "Bader's partition of r²SCAN's density in our DFT code, on VASP's structures and spins, in units of e. They are usually much smaller than formal charges.", "by_the_cell's_charge": {"0": {"guest": 1.67, "atom_that_it_replaces": 0.93, "nearest_neighbours": [{"element": "Se", "count": 1, "mean_charge": -1.04, "in_the_perfect_crystal": -0.84}, {"element": "S", "count": 3, "mean_charge": -1.14, "in_the_perfect_crystal": -0.97}]}}}, "second_code": {"method": "Our DFT code repeated the stable states in r²SCAN as single points on VASP's structures and spins, with its own PAW files and its own energies of the elements. It then searched each for a lower electronic state, with the spin free and the atoms held. The structures, the band edges, any change in a larger supercell and any hydrogen-like estimate are taken from the first calculation, so those aren't checked.", "formation_energy_from_the_elements_in_mid_gap": {"VASP_eV": -1.24, "dft_eV": -1.2, "difference_as_percent": 2.8}, "search_by_charge": {"0": "It found no state more than 0.05 eV lower."}}}, "HSE06": {"method": {"name": "HSE06 supercell at one k-point, with the atoms relaxed from where r²SCAN left them after a search in PBEsol, and corrected for its size, with r²SCAN's changes of energy in a larger supercell of 96 atoms", "program": "Our DFT code, after the semilocal runs in VASP 6.6.1, with our own scripts for the search, the relaxations and the size correction", "known_error": "As it's run here, against 18 measured levels of s and p elements on a site (13 in Si or Ge), this method was 0.08 eV off on average, or 9% of the gap (36% at worst), and mostly too high, where guessing mid-gap is 32% off. That passed our mark. The tests of the method as it's run here weren't blind: the calculation, and our rules for which values count, were refined after results on those cases had been seen, though nothing was fitted to them."}, "values": {"host_band_gap_eV": 3.03, "stable_charges": [0], "transition_levels": []}}, "DD-RSH-CAM": {"method": {"name": "DD-RSH-CAM supercell at one k-point, with the atoms relaxed from where r²SCAN left them after a search in PBEsol, and corrected for its size, with r²SCAN's changes of energy in a larger supercell of 96 atoms", "program": "Our DFT code, after the semilocal runs in VASP 6.6.1, with our own scripts for the search, the relaxations and the size correction", "known_error": "As it's run here, against 16 measured levels of s and p elements on a site (13 in Si or Ge), this method was 0.10 eV off on average, or 10% of the gap (42% at worst), and mostly too high, where guessing mid-gap is 31% off. That passed our mark. It gave no value for 2 more. The tests of the method as it's run here weren't blind: the calculation, and our rules for which values count, were refined after results on those cases had been seen, though nothing was fitted to them."}, "values": {"host_band_gap_eV": 3.71, "stable_charges": [0], "transition_levels": []}}}, "agreement": "The functionals r²SCAN, HSE06 and DD-RSH-CAM agree that this defect stays neutral, with no donor or acceptor level. These results aren't independent: the hybrids start from r²SCAN's structures and spins, or from each other's, and try no other charge, and r²SCAN takes HSE06's band edges.", "formation_energy_from_the_elements_in_mid_gap": {"about": "The guest comes from its element at 0 K, and any atom that it replaces returns to its own, so no compound limits their chemical potentials. The Fermi level is in the middle of HSE06's gap, and each method has its own lowest charge there. The elements have r²SCAN's structures and magnetic orders in each method, but for weak moments and moves worth under 0.05 eV, and any change that r²SCAN found in a larger supercell is added in each. Unless it's noted otherwise, the r²SCAN and rev-vdW-DF2 values are VASP's, shifted by our DFT code's difference from it on single points in r²SCAN. The HSE06 value comes from the same code and supercells as its levels, with no dispersion forces. The rev-vdW-DF2 value comes from single points in VASP on r²SCAN's structures and spins, at each charge within 0.5 eV of the lowest in r²SCAN. HSE06's and rev-vdW-DF2's formation energies haven't been checked against measurements.", "r²SCAN": {"program": "VASP, shifted towards our DFT code", "charge": 0, "energy_eV": -1.2}, "HSE06": {"program": "our DFT code", "charge": 0, "energy_eV": -1.02, "by_charge_with_fermi_level_at_valence_band_top_eV": {"0": -1.02}}, "rev-vdW-DF2": {"program": "VASP, shifted towards our DFT code", "charge": 0, "energy_eV": -1.14}, "agreement": {"on_the_sign": "they agree", "spread_eV": 0.18, "spread_as_percent_of_the_mean_size": 16}}, "explaining_quantities": {"about": "These are for the first supercell, and the charges that came out stable, except those whose energy is only an estimate. Each functional relaxes from the last one's structure, and stops once it's predicted to gain under 8 meV more (16 in r²SCAN, after its first step), so distances may be a few hundredths of an Å off its own minimum, or still the last one's. One k-point can split bonds that should be equal, by as much as 6% for a soft centre in a narrow gap, and so a splitting of that size doesn't show a real distortion. A guest's move off its site may be false too. Orbitals are Kohn–Sham ones at the supercell's one k-point, which misses the band edges, and count from that functional's own valence-band top with no correction for the cell's charge, so they aren't transition levels. The nearest atoms needn't all be bonded.", "host_band_edges_on_r²SCAN's_structure_with_the_mean_potentials_aligned": {"r²SCAN": {"valence_band_top_eV": 0.0, "conduction_band_bottom_eV": 2.4}, "HSE06": {"valence_band_top_eV": -0.42, "conduction_band_bottom_eV": 2.62}}, "host_static_permittivity_in_r²SCAN_principal_values": [8.8, 8.8, 8.8], "r²SCAN": {"moments_and_shares": "within VASP's atomic spheres", "nearest_atoms_of_the_replaced_atom_Å": {"S": [2.34, 2.34, 2.34], "Se": [2.42]}, "by_charge": {"0": {"no_atom_moved_in_this_functional": true, "nearest_atoms_Å": {"S": [2.43, 2.43, 2.44], "Se": [2.52]}, "guest_off_its_site_Å": 0.03, "largest_move_of_a_host_atom_Å": 0.1, "the_cell's_moment_μB": 0, "highest_filled_orbital": {"eV": -0.5, "percent_on_the_guest": 0}, "lowest_empty_orbital": {"eV": 3.76, "percent_on_the_guest": 0}}}}, "HSE06": {"moments_and_shares": "Hirshfeld's and Voronoi's, in our DFT code", "nearest_atoms_of_the_replaced_atom_Å": {"S": [2.34, 2.34, 2.34], "Se": [2.42]}, "by_charge": {"0": {"nearest_atoms_Å": {"S": [2.41, 2.41, 2.41], "Se": [2.48]}, "guest_off_its_site_Å": 0.02, "largest_move_of_a_host_atom_Å": 0.07, "the_cell's_moment_μB": 0, "highest_filled_orbital": {"eV": -0.52, "percent_on_the_guest": 0}, "lowest_empty_orbital": {"eV": 4.44, "percent_on_the_guest": 2}}}}, "DD-RSH-CAM": {"moments_and_shares": "Hirshfeld's and Voronoi's, in our DFT code", "nearest_atoms_of_the_replaced_atom_Å": {"S": [2.34, 2.34, 2.34], "Se": [2.42]}, "by_charge": {"0": {"nearest_atoms_Å": {"S": [2.4, 2.4, 2.4], "Se": [2.49]}, "guest_off_its_site_Å": 0.02, "largest_move_of_a_host_atom_Å": 0.06, "the_cell's_moment_μB": 0, "highest_filled_orbital": {"eV": -0.49, "percent_on_the_guest": 1}, "lowest_empty_orbital": {"eV": 5.07, "percent_on_the_guest": 3}}}}}, "structure": {"host": {"relaxed_in": "r²SCAN", "relaxed_by": "our DFT code", "cell": {"a": 5.459}, "sites": [["Zn", "4e", 0.2564, 0.2564, 0.2564], ["Se", "1a", 0, 0, 0], ["S", "3c", 0, 0.5, 0.5]], "starting_structure": "an ordered model of a disordered alloy, made by putting other elements into a structure from the Materials Project or the Crystallography Open Database and relaxing it with the learned potential PET-OMat"}, "defect_in_r²SCAN": {"supercell_vectors_Å": [[-5.459, -5.459, 5.459], [-5.459, 5.459, 5.459], [-5.459, 0.0, -10.918]], "the_16_nearest_atoms_from_the_guest_by_charge_Å": {"0": [["S", -1.47, 1.37, 1.37], ["S", 1.37, 1.37, -1.47], ["S", 1.37, -1.47, 1.37], ["Se", -1.46, -1.45, -1.45], ["Zn", 2.66, -0.02, 2.67], ["Zn", 2.66, 2.67, -0.02], ["Zn", -0.02, 2.67, 2.67], ["Zn", 2.66, -0.01, -2.83], ["Zn", -2.84, -0.01, 2.66], ["Zn", 2.66, -2.84, -0.01], ["Zn", -0.02, 2.67, -2.83], ["Zn", -2.84, 2.66, -0.01], ["Zn", -0.01, -2.84, 2.67], ["Zn", -0.02, -2.83, -2.82], ["Zn", -2.83, -2.83, -0.01], ["Zn", -2.83, -0.02, -2.83]]}}}, "notes": {"on all the methods": ["Charges from +2 to −2 were calculated, in a supercell of 48 atoms whose images lie 9.5 Å apart. There, at one mean-value k-point, away from Γ, VASP relaxed 27 defect structures with PBEsol, and then, with r²SCAN, the best at each charge that the defect held. A relaxation stops, often at its first step in the second functional, once it is predicted to gain under 4 meV more in the first or 8 meV in the second (16 after its first step), and that gain is counted. One that runs out of steps may have up to 50 meV left. The size correction (after Kumagai and Oba) uses a static permittivity of 8.8. Of the structures in PBEsol, 4 began from random distortions, at a charge of 0. Where PBEsol left other forms near the best there, the lowest few were relaxed in r²SCAN too. Last, three in PBEsol began from the best structure of a nearby charge. That stage found no clearly lower state that is counted.", "At a charge of −2 at least one starting structure didn't settle, or moved atoms too far out for this cell, and is left out.", "An electron that might trap itself beside it wasn't sought.", "Only the nearest neighbours are listed, so longer bonds may be left out.", "Every value leaves out spin–orbit coupling, which in r²SCAN narrows the host's gap by 0.05 eV (2%).", "The host was relaxed with its symmetry kept. On a coarser k-mesh that both codes took, VASP's gap with the supercell's PAW files differs from our DFT code's in HSE06 by −0.020 eV (−0.7%), and in DD-RSH-CAM by −0.018 eV (−0.5%).", "DD-RSH-CAM's share of exact exchange comes from the electronic permittivity in r²SCAN, and wasn't made self-consistent. Fitted to the screening in the random-phase approximation on r²SCAN's bands, its inverse range is 1.28 Å⁻¹.", "The search can still miss a lower structure. In 91 settled defects of a random sample, twelve further random starting structures at each charge that they held lowered the least energy at some Fermi level by over 0.1 eV in 11, in r²SCAN's first supercell. The median of those falls was 0.4 eV (17% of the gap), and the largest 1.9 eV. Counting unstable charges too, 27 of 424 states fell by over 0.1 eV. This record's values include no such further random structures.", "To scale any error here, 0.1 eV is 3.3% of this crystal's gap in HSE06. The tests and other runs of ours that the methods' notes cite mostly used earlier builds of the programs."], "on r²SCAN": ["Aligned by the mean electrostatic potential, HSE06's valence-band top lies 0.42 eV below r²SCAN's, and its conduction-band bottom 0.22 eV above r²SCAN's, whose gap is 2.40 eV with the supercell's settings. Unless it is said below, a deep level stays put while those edges move, so its depth changes by that edge's shift.", "With r²SCAN, VASP also relaxed the states that are stable or nearly so in a larger supercell, of 96 atoms whose images lie 13.4 Å apart, and corrected them likewise. That changed their energies by 0.00 eV at 0. The results include those changes, while the structures are the first cell's. Any other charge takes the change of the nearest one that was repeated. Counting from the valence-band top, the first cell alone gave no level in the gap.", "The defect is neutral at every Fermi level, with no level in the gap.", "At a charge of 0, it has 3 S at 2.43 Å and 1 Se at 2.52 Å, where Zn had 3 S at 2.34 Å and 1 Se at 2.42 Å.", "These energies put the crystal 8 meV per atom above its competing phases of other formulas, which is within the functional's error, so it is taken as level with them, which narrows the chemical potentials' range or fixes them.", "With the Fermi level at the valence-band top, the formation energy is 1.42 eV at a charge of +2, 4.23 eV at −1 and 7.45 eV at −2. By these runs those charges are never stable, and in a larger cell the defect may not keep them.", "HSE06 often makes so wide a gap too narrow, by a few tenths of an eV or, in the widest, by over 2 eV, so levels may lie further from one edge or both than is given, and one just inside the true gap may be missed. The edges' error also passes into the formation energies of charged states, and of those with a shallow or localised carrier.", "The chemical potentials rest on energies at 0 K in r²SCAN, by our DFT code, of the elements, the host and any competing phases, each relaxed within its symmetry and searched for lower magnetic states in small cells. Those phases were picked from lists of known and predicted crystals by earlier calculations and learned potentials' estimates, so one may have been missed. Unmeasured cells that seem to be only the host with a little of the guest weren't counted.", "The formation energy depends only on the difference between the two chemical potentials, and other pairs may give the same."], "on HSE06": ["Our DFT code then relaxed the perfect cell and four of the defect's structures in HSE06, on the same lattice. The perfect cell's atoms hardly moved. The valence-band top and the gap of 3.03 eV are HSE06's by our DFT code for the crystal's own cell, whose atoms were relaxed likewise, but on a k-mesh and with its symmetry kept. That hardly changed the gap.", "At each structure's end our DFT code searched for a lower electronic state, with the net spin free. The atoms were held in that search, so it can miss a state that is lower only once they have moved. For the states that count it found none more than 0.03 eV lower.", "With r²SCAN, VASP also relaxed the states that are stable or nearly so in a larger supercell, of 96 atoms whose images lie 13.4 Å apart, and corrected them likewise. That changed their energies by 0.00 eV at 0. HSE06 wasn't run in that cell, and its energies at those charges are given the same changes. Any other charge takes the change of the nearest one that was repeated.", "The defect is neutral at every Fermi level, with no level found in the gap. No positive state was found to be stable in the gap. No negative state was found to be stable in the gap.", "Counting from the valence-band top, the study from r²SCAN's energies, in the same gap, has no level in the gap.", "At a charge of 0, it has 3 S at 2.41 Å and 1 Se at 2.48 Å, where Zn had 3 S at 2.34 Å and 1 Se at 2.42 Å.", "The defect's own relaxation in HSE06 gained 0.01 eV at +2, 0.01 eV at 0, 0.01 eV at −1 and 0.01 eV at −2.", "HSE06 often makes so wide a gap too narrow, by a few tenths of an eV or, in the widest, by over 2 eV, so levels may lie further from one edge or both than is given, and one just inside the true gap may be missed."], "on DD-RSH-CAM": ["Our DFT code then relaxed the perfect cell and four of the defect's structures in DD-RSH-CAM, on the same lattice. The perfect cell's atoms hardly moved. The valence-band top and the gap of 3.71 eV are DD-RSH-CAM's by our DFT code for the crystal's own cell, whose atoms were relaxed likewise, but on a k-mesh and with its symmetry kept. That widened the gap by 0.01 eV. DD-RSH-CAM's share of exact exchange falls from 100% at short range to 18% at long range, which is the inverse of the crystal's electronic permittivity, and is half way between at 0.4 Å.", "At each structure's end our DFT code searched for a lower electronic state, with the net spin free. The atoms were held in that search, so it can miss a state that is lower only once they have moved. For the states that count it found none more than 0.03 eV lower.", "With r²SCAN, VASP also relaxed the states that are stable or nearly so in a larger supercell, of 96 atoms whose images lie 13.4 Å apart, and corrected them likewise. That changed their energies by 0.00 eV at 0. DD-RSH-CAM wasn't run in that cell, and its energies at those charges are given the same changes. Any other charge takes the change of the nearest one that was repeated.", "The defect is neutral at every Fermi level, with no level found in the gap. No positive state was found to be stable in the gap (though the crossing (+2/0) lies only 0.25 eV inside the valence band). No negative state was found to be stable in the gap.", "Counting from the valence-band top, the study from r²SCAN's energies, in HSE06's gap of 3.0 eV, has no level in the gap.", "At a charge of 0, it has 3 S at 2.40 Å and 1 Se at 2.49 Å, where Zn had 3 S at 2.34 Å and 1 Se at 2.42 Å.", "At a charge of +2 it can rearrange, but the best such structure that was found misses being stable by 0.49 eV where it comes nearest: it has 3 S at 2.30 to 2.45 Å and 1 Se at 2.54 Å, where Zn had 3 S at 2.34 Å and 1 Se at 2.42 Å, and lies 0.5 Å off the site, and one S atom has moved 0.9 Å off its site, and one S and one Se have formed a bond of 2.24 Å.", "The defect's own relaxation in DD-RSH-CAM gained 0.02 eV at +2, 0.02 eV at 0, 0.02 eV at −1 and 0.06 eV at −2."]}, "run_times": ["HSE06 single point, with a search for lower states, in our DFT code (48 atoms): 111 s on 8 vCPUs (AMD EPYC).", "HSE06 relaxation, with a search for lower states, in our DFT code, 5 runs (48 atoms): 55 to 810 s each on 8 vCPUs (AMD EPYC, Intel Xeon).", "HSE06 band edges of the host in our DFT code (8 atoms): 5 s on 16 vCPUs (AMD EPYC).", "HSE06 relaxation of the host's own cell in our DFT code (8 atoms): 12 s on 8 vCPUs (AMD EPYC).", "HSE06 band edges of the host in our DFT code (8 atoms): 9 s on 8 vCPUs (AMD EPYC).", "DD-RSH-CAM single point, with a search for lower states, in our DFT code (48 atoms): 128 s on 8 vCPUs (AMD EPYC).", "DD-RSH-CAM relaxation, with a search for lower states, in our DFT code, 5 runs (48 atoms): 63 to 630 s each on 8 vCPUs (AMD EPYC, Intel Xeon).", "DD-RSH-CAM band edges of the host in our DFT code (8 atoms): 8 s on 16 vCPUs (AMD EPYC).", "DD-RSH-CAM relaxation of the host's own cell in our DFT code (8 atoms): 11 s on 8 vCPUs (AMD EPYC).", "DD-RSH-CAM band edges of the host in our DFT code (8 atoms): 12 s on 8 vCPUs (AMD EPYC).", "HSE06 single point of a reference in our DFT code, 2 runs (2 atoms): 15 to 17 s each on 8 vCPUs (AMD EPYC).", "r²SCAN single point, with a search for lower states, in our DFT code, 2 runs (48 atoms): 29 to 94 s each on 8 vCPUs (AMD EPYC, Intel Xeon).", "r²SCAN single point of a reference in our DFT code, 2 runs (2 atoms): 3 to 4 s each on 8 vCPUs (AMD EPYC)."]}